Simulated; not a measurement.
{"material": "amorphous Si₅₄Na₃₀Al₁₆ oxide", "nominal_atomic_percent": {"Al": 6.48, "Na": 12.15, "O": 59.51, "Si": 21.86}, "how_its_cells_were_made": "The learned potential PET-MAD-S 1.6 cooled 6 melts of about 100 atoms (starting temperature 3600 to 4200 K) at 79 to 93 K/ps, with its pressure corrected to DFT's, to 45% of their starting temperature, and then to 300 K in a few ps. VASP, in r²SCAN+rVV10 without spin, then relaxed each glass's atoms and volume at 0 K. Springs kept the hot anions from pairing. So fast a quench leaves more disorder than a real glass has, and the composition may really crystallise or unmix.", "cell": "Number 4 of 6. One cell's values scatter about the glass's.", "atoms_in_the_cell": {"Al": 7, "Na": 11, "O": 58, "Si": 21}, "structure": {"method": "A learned potential's quench, last relaxed in r²SCAN+rVV10 by our DFT code.", "cubic_cell_side_angstrom": 11.091, "positions_angstrom": {"Al": [[4.17, 9.11, 4.15], [10.59, 1.99, 9.69], [8.15, 6.95, 2.61], [8.68, 6.07, 8.69], [1.76, 7.08, 0.56], [8.52, 0.13, 2.81], [0.19, 4.76, 4.7]], "Na": [[10.92, 2.87, 1.53], [0.73, 5.31, 9.33], [3.94, 5.75, 8.95], [8.49, 0.68, 6.63], [4.65, 8.39, 7.39], [1.01, 10.1, 3.74], [1.32, 1.55, 6.67], [6.33, 6.96, 10.5], [6.94, 4.33, 0.84], [4.4, 6.54, 2.57], [5.38, 0.66, 0.6]], "O": [[7.13, 7.67, 1.42], [7.57, 5.23, 5.66], [9.47, 9.07, 10.8], [3.4, 3.81, 4.87], [6.09, 1.13, 6.0], [5.45, 4.09, 6.7], [6.64, 3.21, 4.24], [1.09, 10.41, 5.95], [8.72, 7.52, 7.77], [3.71, 6.03, 6.38], [9.26, 9.4, 5.94], [8.09, 0.25, 10.53], [5.27, 1.11, 3.51], [2.79, 1.92, 3.1], [8.81, 6.51, 10.4], [2.47, 4.09, 8.56], [8.1, 3.22, 7.13], [8.29, 7.96, 3.98], [7.91, 0.94, 4.23], [3.44, 3.15, 10.92], [9.76, 7.26, 1.71], [5.39, 9.35, 0.57], [3.17, 7.7, 4.42], [4.55, 8.01, 9.51], [11.06, 8.72, 7.77], [10.65, 0.26, 9.92], [5.0, 5.33, 0.43], [3.76, 10.55, 10.3], [0.28, 7.2, 10.72], [1.27, 6.93, 2.23], [10.41, 2.25, 7.94], [4.5, 0.04, 7.85], [10.9, 8.12, 4.08], [3.55, 1.0, 5.49], [4.86, 9.81, 5.63], [3.26, 10.44, 3.42], [5.34, 5.43, 4.4], [7.53, 5.35, 2.91], [9.27, 2.66, 10.62], [2.13, 10.06, 8.36], [10.45, 3.77, 5.84], [7.09, 5.37, 8.34], [2.63, 1.49, 8.95], [8.88, 10.09, 8.39], [1.07, 3.73, 3.57], [5.37, 8.56, 3.07], [3.34, 4.36, 2.24], [9.22, 1.23, 1.66], [7.21, 10.3, 2.13], [2.41, 5.55, 0.04], [9.75, 10.23, 3.49], [2.24, 8.05, 6.82], [6.89, 2.21, 0.75], [10.3, 5.63, 3.54], [9.87, 4.89, 8.21], [0.88, 2.85, 10.34], [1.29, 5.96, 5.34], [2.91, 8.36, 0.51]], "Si": [[9.31, 10.46, 9.94], [9.75, 3.57, 7.27], [2.49, 6.94, 5.67], [6.5, 1.62, 4.46], [9.48, 8.87, 7.47], [4.44, 4.79, 5.61], [3.22, 0.0, 8.89], [4.76, 0.21, 6.28], [2.65, 3.51, 3.43], [10.96, 6.95, 2.94], [4.11, 8.97, 10.71], [1.31, 9.39, 7.12], [7.03, 4.46, 7.01], [8.3, 1.64, 0.36], [2.37, 2.96, 9.66], [6.32, 9.01, 1.85], [9.85, 7.54, 0.01], [6.86, 4.81, 4.25], [9.49, 8.93, 4.4], [3.61, 4.59, 0.6], [3.7, 0.83, 3.85]]}}, "density": {"method": "The volume that VASP's r²SCAN+rVV10 gave after the learned potential's quench.", "known_error": "It was 4% from the measured density (root mean square) in 45 oxide glasses and dense films.", "g_per_cm3": 2.39}, "thermal_conductivity": {"method": "Calculated by the harmonic theory of Allen and Feldman, in r²SCAN+rVV10 without spin, by our plane-wave PAW DFT code. That relaxed the cell's atoms again at its volume, to 0.003 eV/Å, and found its force constants by perturbation theory, at 500 eV and Γ. They were interpolated to 4×4×4 wavevectors, with the long-ranged forces of the Born charges. A mode's diffusivity sums its couplings to the others by the heat flux, and we gave that sum's delta function a Gaussian's standard deviation of 1.4 meV, which is four spacings of the lower half of the modes. The modes have Bose–Einstein statistics, and the structure is frozen at every temperature. Anharmonicity, the long free paths of sound waves, any electrons' heat and a film's interfaces are left out.", "known_error": "It usually reads low, and it failed its check on films. For about 55 bulk oxide glasses at room temperature, it gave a median 0.8 of the measured value, and 0.65 to 1.1 for eight in ten. About a quarter of those were measured as diffusivities, which we multiplied by our own heat capacities. For 19 oxide and nitride films the median was 0.8 too, but that range was 0.5 to 1.6, and it predicted the changes between one laboratory's films no better than assuming none. In–Zn and In–Ga–Zn oxides read 0.45 to 0.75, and no oxide of Hf or Zr could be checked. Other temperatures are nearly unchecked, and the cold values can be much lower still, as Si₃N₄'s was at 100 K.", "at_300_k_w_per_m_k": 0.866, "along_x_y_and_z_at_300_k_w_per_m_k": [0.789, 0.954, 0.856], "by_temperature_w_per_m_k": {"100 K": 0.448, "150 K": 0.613, "200 K": 0.726, "250 K": 0.806, "300 K": 0.866, "400 K": 0.949, "500 K": 1.0, "600 K": 1.03}}, "dielectric_response": {"method": "Perturbation theory in r²SCAN+rVV10 by our DFT code, on a shifted 2×2×2 mesh, with the ions' part from the harmonic modes at Γ. One soft mode can dominate that part in a cell.", "known_error": "These weren't themselves checked against measurements. In 356 oxide cells both constants were a median 2% above those of a method in VASP, whose static constant erred by about 25% against measured oxides. That one was 1.6 to 1.8 times too high for five of nine films with much La or Zr, and only 0.4 to 0.6 of the four highest measured constants, those of Nb₂O₅, SrTa₂O₆, LaLuO₃ and a bismuth borate.", "electronic_dielectric_constant": 2.23, "static_dielectric_constant": 6.07, "mean_born_charges_e": {"Al": 2.58, "Na": 1.09, "O": -1.61, "Si": 3.02}}, "run_times": ["r²SCAN+rVV10 relaxation, perturbation theory with a field and Allen–Feldman sums in our DFT code (97 atoms): 367 s on 16 vCPUs (AMD EPYC)."]}